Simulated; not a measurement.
{"material": "ScRh on AlAs(001)", "family": "metallic compounds on III–V and II–VI semiconductors", "design": {"semiconductor": "AlAs", "face": "(001)", "contact": "ScRh"}, "name": "ScRh on AlAs(001)", "semiconductor": "AlAs", "semiconductor_face": "(001)", "contact": "ScRh", "contact_structure": "relaxed from COD 2310892", "contact_space_group": "Pm-3m", "spin": "none, so any magnetic order is left out", "terminating_element": null, "segregated_element": null, "method": "Periodic cells of alternating semiconductor and contact, each with two interfaces and its own orientation of the contact, which takes the strain. The learned potential PET-MAD chose each cell's endings and arrangement. Our DFT code then relaxed all but the semiconductor's middle in r²SCAN (PAW, 480 eV). A barrier joins r²SCAN's Fermi level to the bulk's HSE06 band edges through the electrostatic potential in that middle, with spin–orbit coupling in the valence edge. It and the interface energy are means of the cell's two interfaces. The interface energy is against the bulk semiconductor and the strained contact, whose strain energy is the learned potential's, at the chemical potentials given, which are in the middle of any range that is left free, and against the pure element for any added atoms. That with no reservoir has each cell at the potentials that favour it least, of those that the two crystals allow. A relaxation has settled once its forces are under 0.12 eV/Å and the next step promises under 0.03 eV, or once they are under 0.35 eV/Å and two steps have gained under 0.03 eV.", "check_against_measurements": {"summary": "This method failed its comparison with measurements on such contacts. Against 47 published barriers of cleanly laid contacts on III–V crystals, nearly all pure metals and two on an antimony-covered face, it was 0.30 eV off (root mean square), and 0.19 eV too low on average. The difference between two contacts on one crystal was 0.22 eV off, which is worse than the 0.17 eV of predicting none, though the difference between two semiconductors under one metal did beat that. These compounds, the ordered alloys and interface energies are unchecked. So these values are this method's, and aren't known to be a real contact's.", "properties": {}}, "notes": ["with one cell, the barrier is that of the arrangement found, and another search could give a different one", "arsenic's chemical potential is against its layers as r²SCAN relaxed them, which lie much further apart than in grey arsenic", "every interface is clean and at 0 K; the search lets the outer 3 to 4 Å of each crystal mix, which for a reactive metal can take up most or all of the contact, as that may be only 11 Å thick", "the search is short and can miss the lowest arrangement, and the barriers have no image lowering or band bending", "the k-mesh is shifted to leave out the zone's centre, so states at a band's very edge aren't sampled; a negative barrier means that the Fermi level lies in the band, and its size is rough", "VASP supplied the band edges' small steps from the k-mesh to the true extrema, and the spin–orbit shift"], "caution": "Some of these results are doubtful; see the notes after them.", "electron_barrier_eV": 0.91, "hole_barrier_eV": 1.08, "hse06_band_gap_eV": 1.99, "interface_energy_J_per_m2": 0.63, "interface_energy_with_no_reservoir_J_per_m2": 1.59, "values_are": "means over the cells", "cells_without_a_result": 0, "barrier_standard_error_eV": 0.14, "barrier_standard_error_is": "from the 0.14 eV by which such a contact's cells usually scatter", "chemical_potentials_against_the_elements_eV": {"Al": -0.63, "As": -0.63, "Sc": -1.09, "Rh": -1.09}, "cells": [{"contact_face": "(100)", "contact_strains_percent": [-1.1, -1.1], "area_angstrom2": 80.6, "formula": "Al40As45Rh32Sc38", "electron_barrier_eV": 0.91, "hole_barrier_eV": 1.08, "interface_energy_J_per_m2": 0.63, "k_mesh": [4, 4, 1], "largest_force_eV_per_angstrom": 0.088, "relaxation_settled": true, "thickest_mixed_layer_angstrom": 0.0, "contact_atoms": 70, "contact_atoms_over_3.6_angstrom_from_the_semiconductors": 52, "structure_from_the_learned_potential": {"lattice_angstrom": [[4.014, 8.028, 0.0], [-8.028, 4.014, 0.0], [0.971, 2.032, 39.455]], "species": ["Sc", "Sc", "Sc", "Sc", "Sc", "Sc", "Sc", "Sc", "Rh", "Rh", "Rh", "Rh", "Rh", "Rh", "Rh", "Rh", "Sc", "Sc", "Sc", "Sc", "Sc", "Sc", "Sc", "As", "As", "As", "As", "As", "Al", "Al", "Al", "Al", "Al", "As", "As", "As", "As", "As", "Al", "Al", "Al", "Al", "Al", "As", "As", "As", "As", "As", "Al", "Al", "Al", "Al", "Al", "As", "As", "As", "As", "As", "Al", "Al", "Al", "Al", "Al", "As", "As", "As", "As", "As", "Al", "Al", "Al", "Al", "Al", "As", "As", "As", "As", "As", "Al", "Al", "Al", "Al", "Al", "As", "As", "As", "As", "As", "Al", "Al", "Al", "Al", "Al", "As", "As", "As", "As", "As", "Al", "Al", "Al", "Al", "Al", "As", "As", "As", "As", "As", "Sc", "Sc", "Sc", "Sc", "Sc", "Sc", "Sc", "Rh", "Rh", "Rh", "Rh", "Rh", "Rh", "Rh", "Rh", "Sc", "Sc", "Sc", "Sc", "Sc", "Sc", "Sc", "Sc", "Rh", "Rh", "Rh", "Rh", "Rh", "Rh", "Rh", "Rh", "Sc", "Sc", "Sc", "Sc", "Sc", "Sc", "Sc", "Sc", "Rh", "Rh", "Rh", "Rh", "Rh", "Rh", "Rh", "Rh"], "cartesian_positions_angstrom": [[-6.557, 5.544, -16.523], [-1.46, 10.534, -16.519], [-0.451, 7.547, -16.489], [0.459, 4.516, -16.484], [-4.519, 9.569, -16.421], [-3.5, 6.507, -16.422], [2.485, 8.586, -16.389], [-2.479, 3.478, -16.385], [-3.481, 11.651, -14.923], [-2.443, 8.539, -14.922], [-5.577, 7.536, -14.919], [-4.542, 4.424, -14.918], [1.48, 6.56, -14.863], [-1.474, 5.5, -14.86], [-0.521, 2.497, -14.646], [0.526, 9.565, -14.647], [-6.167, 5.574, -13.26], [-1.865, 10.5, -13.256], [0.533, 4.54, -13.248], [-0.528, 7.52, -13.249], [-2.778, 3.917, -13.046], [2.79, 8.129, -13.045], [-4.007, 8.022, -13.0], [0.115, 9.81, -11.595], [-0.115, 2.241, -11.594], [-4.028, 5.852, -11.427], [-4.001, 10.196, -11.428], [-0.001, 6.024, -11.156], [-6.066, 6.028, -9.992], [-1.96, 10.023, -9.992], [-2.005, 2.006, -9.987], [2.061, 6.028, -9.885], [-2.063, 6.011, -9.883], [-6.021, 4.012, -8.561], [-6.001, 8.005, -8.519], [-2.028, 8.048, -8.518], [-2.043, 3.978, -8.512], [2.044, 8.06, -8.511], [-0.005, 4.008, -7.114], [0.005, 8.034, -7.114], [-8.002, 4.019, -7.092], [-4.038, 4.008, -7.093], [-4.014, 8.028, -7.075], [-0.008, 10.029, -5.682], [-4.01, 6.014, -5.678], [-4.018, 10.04, -5.678], [0.009, 2.012, -5.682], [0.0, 6.021, -5.701], [2.007, 6.021, -4.257], [-2.007, 2.007, -4.257], [-2.007, 6.021, -4.257], [-2.007, 10.034, -4.257], [-6.021, 6.021, -4.257], [2.007, 8.028, -2.838], [-2.007, 4.014, -2.838], [-2.007, 8.028, -2.838], [-6.021, 4.014, -2.838], [2.007, 4.014, -2.838], [-4.014, 8.028, -1.419], [4.014, 8.028, -1.419], [0.0, 4.014, -1.419], [0.0, 8.028, -1.419], [-4.014, 4.014, -1.419], [-4.014, 10.034, 0.0], [0.0, 2.007, 0.0], [0.0, 6.021, 0.0], [-4.014, 2.007, 0.0], [-4.014, 6.021, 0.0], [-2.007, 6.021, 1.419], [-2.007, 10.034, 1.419], [-6.021, 6.021, 1.419], [2.007, 6.021, 1.419], [-2.007, 2.007, 1.419], [-2.007, 8.028, 2.838], [-6.021, 4.014, 2.838], [2.007, 4.014, 2.838], [2.007, 8.028, 2.838], [-2.007, 4.014, 2.838], [0.0, 4.014, 4.257], [0.0, 8.028, 4.257], [-4.014, 4.014, 4.257], [-4.014, 8.028, 4.257], [0.0, 0.0, 4.257], [-0.001, 6.021, 5.701], [-4.02, 2.002, 5.678], [-4.008, 6.012, 5.684], [-4.019, 10.043, 5.683], [0.005, 2.01, 5.679], [-2.009, 2.006, 7.076], [-6.016, 5.994, 7.092], [-2.011, 10.06, 7.093], [2.011, 6.018, 7.113], [-2.014, 6.028, 7.115], [-5.986, 7.992, 8.508], [-2.04, 8.066, 8.516], [-2.031, 3.994, 8.517], [2.029, 8.047, 8.52], [-6.019, 4.012, 8.562], [0.008, 3.958, 9.874], [-0.007, 8.079, 9.887], [-4.018, 8.039, 9.986], [-4.02, 11.991, 9.99], [-4.004, 4.066, 9.993], [-0.002, 6.009, 11.156], [0.179, 1.993, 11.417], [-0.147, 10.049, 11.429], [-3.795, 6.148, 11.592], [-4.248, 9.928, 11.602], [-1.982, 2.054, 13.003], [-5.934, 7.279, 13.038], [-2.094, 8.85, 13.053], [1.474, 6.585, 13.243], [-4.484, 4.166, 13.251], [-1.515, 5.533, 13.248], [-7.59, 3.895, 13.263], [-4.518, 9.544, 14.655], [-3.559, 6.576, 14.657], [0.502, 4.572, 14.853], [-0.552, 7.526, 14.862], [2.488, 8.5, 14.921], [-2.535, 3.612, 14.92], [-6.448, 5.523, 14.92], [-1.632, 10.601, 14.932], [-5.505, 7.588, 16.382], [-2.581, 8.535, 16.392], [0.451, 9.56, 16.42], [-0.502, 2.551, 16.424], [1.49, 6.509, 16.483], [-1.538, 5.599, 16.488], [-4.526, 4.594, 16.52], [-3.552, 11.536, 16.532], [-0.536, 7.57, 18.105], [0.478, 4.539, 18.101], [-4.541, 9.548, 18.134], [-3.543, 6.575, 18.13], [-2.527, 3.542, 18.093], [2.472, 8.567, 18.1], [-6.554, 5.566, 18.111], [-1.533, 10.556, 18.116], [-1.532, 5.557, 19.735], [-0.53, 2.54, 19.721], [-5.549, 7.559, 19.713], [-4.547, 4.548, 19.728], [0.473, 9.565, 19.713], [1.475, 6.561, 19.728], [-3.54, 11.576, 19.752], [-2.533, 8.566, 19.736], [-0.542, 7.554, 21.352], [0.454, 4.546, 21.328], [-4.541, 9.574, 21.363], [-3.527, 6.559, 21.352], [-2.518, 3.55, 21.323], [2.488, 8.57, 21.347], [-6.566, 5.555, 21.347], [-1.537, 10.561, 21.358]]}, "structure_relaxed_in_r2scan": {"lattice_angstrom": [[4.014, 8.028, 0.0], [-8.028, 4.014, 0.0], [0.973, 2.03, 39.546]], "species": ["Sc", "Sc", "Sc", "Sc", "Sc", "Sc", "Sc", "Sc", "Rh", "Rh", "Rh", "Rh", "Rh", "Rh", "Rh", "Rh", "Sc", "Sc", "Sc", "Sc", "Sc", "Sc", "Sc", "As", "As", "As", "As", "As", "Al", "Al", "Al", "Al", "Al", "As", "As", "As", "As", "As", "Al", "Al", "Al", "Al", "Al", "As", "As", "As", "As", "As", "Al", "Al", "Al", "Al", "Al", "As", "As", "As", "As", "As", "Al", "Al", "Al", "Al", "Al", "As", "As", "As", "As", "As", "Al", "Al", "Al", "Al", "Al", "As", "As", "As", "As", "As", "Al", "Al", "Al", "Al", "Al", "As", "As", "As", "As", "As", "Al", "Al", "Al", "Al", "Al", "As", "As", "As", "As", "As", "Al", "Al", "Al", "Al", "Al", "As", "As", "As", "As", "As", "Sc", "Sc", "Sc", "Sc", "Sc", "Sc", "Sc", "Rh", "Rh", "Rh", "Rh", "Rh", "Rh", "Rh", "Rh", "Sc", "Sc", "Sc", "Sc", "Sc", "Sc", "Sc", "Sc", "Rh", "Rh", "Rh", "Rh", "Rh", "Rh", "Rh", "Rh", "Sc", "Sc", "Sc", "Sc", "Sc", "Sc", "Sc", "Sc", "Rh", "Rh", "Rh", "Rh", "Rh", "Rh", "Rh", "Rh"], "cartesian_positions_angstrom": [[-6.551, 5.542, -16.546], [-1.467, 10.533, -16.546], [-0.455, 7.535, -16.514], [0.463, 4.524, -16.505], [-4.512, 9.562, -16.419], [-3.497, 6.517, -16.423], [2.49, 8.573, -16.439], [-2.481, 3.484, -16.428], [-3.465, 11.658, -14.957], [-2.409, 8.556, -14.944], [-5.605, 7.516, -14.942], [-4.548, 4.423, -14.947], [1.481, 6.569, -14.872], [-1.471, 5.49, -14.867], [-0.548, 2.494, -14.708], [0.555, 9.564, -14.712], [-6.16, 5.579, -13.255], [-1.874, 10.488, -13.252], [0.506, 4.529, -13.255], [-0.498, 7.536, -13.252], [-2.839, 3.938, -13.083], [2.863, 8.095, -13.082], [-4.002, 8.019, -13.017], [0.07, 9.84, -11.517], [-0.077, 2.211, -11.526], [-4.046, 5.865, -11.387], [-3.99, 10.175, -11.383], [-0.001, 6.025, -11.146], [-6.072, 6.026, -9.959], [-1.96, 10.03, -9.958], [-2.01, 2.008, -9.975], [2.056, 6.025, -9.872], [-2.059, 6.016, -9.875], [-6.024, 4.014, -8.535], [-6.002, 8.007, -8.504], [-2.029, 8.046, -8.505], [-2.04, 3.984, -8.504], [2.04, 8.058, -8.504], [-0.004, 4.01, -7.111], [0.002, 8.031, -7.113], [-8.009, 4.018, -7.087], [-4.035, 4.011, -7.089], [-4.015, 8.027, -7.074], [-0.006, 10.028, -5.674], [-4.011, 6.016, -5.667], [-4.017, 10.039, -5.667], [0.006, 2.013, -5.673], [0.0, 6.021, -5.688], [2.007, 6.021, -4.257], [-2.007, 2.007, -4.257], [-2.007, 6.021, -4.257], [-2.007, 10.034, -4.257], [-6.021, 6.021, -4.257], [2.007, 8.028, -2.838], [-2.007, 4.014, -2.838], [-2.007, 8.028, -2.838], [-6.021, 4.014, -2.838], [2.007, 4.014, -2.838], [-4.014, 8.028, -1.419], [4.014, 8.028, -1.419], [0.0, 4.014, -1.419], [0.0, 8.028, -1.419], [-4.014, 4.014, -1.419], [-4.014, 10.034, 0.0], [0.0, 2.007, 0.0], [0.0, 6.021, 0.0], [-4.014, 2.007, 0.0], [-4.014, 6.021, 0.0], [-2.007, 6.021, 1.419], [-2.007, 10.034, 1.419], [-6.021, 6.021, 1.419], [2.007, 6.021, 1.419], [-2.007, 2.007, 1.419], [-2.007, 8.028, 2.838], [-6.021, 4.014, 2.838], [2.007, 4.014, 2.838], [2.007, 8.028, 2.838], [-2.007, 4.014, 2.838], [0.0, 4.014, 4.257], [0.0, 8.028, 4.257], [-4.014, 4.014, 4.257], [-4.014, 8.028, 4.257], [0.0, 0.0, 4.257], [-0.002, 6.021, 5.686], [-4.02, 2.003, 5.664], [-4.006, 6.016, 5.671], [-4.019, 10.041, 5.673], [0.004, 2.011, 5.666], [-2.01, 2.009, 7.071], [-6.016, 6.003, 7.083], [-2.009, 10.055, 7.087], [2.009, 6.022, 7.107], [-2.011, 6.029, 7.11], [-5.989, 7.998, 8.494], [-2.036, 8.064, 8.505], [-2.031, 3.998, 8.497], [2.022, 8.05, 8.5], [-6.018, 4.017, 8.531], [0.004, 3.962, 9.856], [-0.003, 8.078, 9.876], [-4.018, 8.042, 9.97], [-4.019, 11.996, 9.946], [-4.009, 4.068, 9.956], [-0.006, 6.009, 11.137], [0.151, 1.985, 11.362], [-0.141, 10.068, 11.385], [-3.821, 6.111, 11.516], [-4.222, 9.978, 11.512], [-1.992, 2.05, 13.005], [-5.965, 7.203, 13.063], [-2.092, 8.902, 13.073], [1.485, 6.558, 13.238], [-4.484, 4.166, 13.244], [-1.53, 5.558, 13.238], [-7.599, 3.903, 13.239], [-4.519, 9.511, 14.693], [-3.568, 6.6, 14.701], [0.511, 4.566, 14.842], [-0.565, 7.524, 14.856], [2.503, 8.465, 14.925], [-2.55, 3.638, 14.929], [-6.441, 5.506, 14.938], [-1.64, 10.605, 14.943], [-5.513, 7.581, 16.409], [-2.57, 8.539, 16.422], [0.459, 9.556, 16.4], [-0.51, 2.539, 16.403], [1.481, 6.512, 16.485], [-1.531, 5.595, 16.484], [-4.53, 4.579, 16.53], [-3.553, 11.539, 16.538], [-0.532, 7.568, 18.126], [0.479, 4.539, 18.12], [-4.54, 9.552, 18.159], [-3.538, 6.567, 18.15], [-2.525, 3.54, 18.116], [2.473, 8.564, 18.121], [-6.555, 5.566, 18.135], [-1.531, 10.553, 18.14], [-1.529, 5.554, 19.764], [-0.527, 2.537, 19.741], [-5.546, 7.556, 19.752], [-4.547, 4.544, 19.761], [0.473, 9.559, 19.734], [1.476, 6.561, 19.762], [-3.538, 11.577, 19.794], [-2.529, 8.563, 19.781], [-0.538, 7.555, 21.393], [0.462, 4.549, 21.371], [-4.538, 9.574, 21.406], [-3.523, 6.559, 21.394], [-2.523, 3.544, 21.362], [2.491, 8.568, 21.388], [-6.563, 5.551, 21.389], [-1.534, 10.559, 21.4]]}}], "notes_on_the_results": {"notes": ["in cell 1 the two interfaces together are rich in the semiconductor's anions, as the search could choose among a face's endings and add atoms; a real contact with fewer to draw on could have another barrier", "the search could add or remove atoms at the chemical potentials given, as if from a reservoir, and the interface energy includes what that gained; had the two crystals been their only source, with pure elements left over, the same cells would give 1.59 J/m², or less if those elements reacted in turn"]}, "run_times": ["structure search with the learned potential PET-MAD, 3 runs (151 to 164 atoms): 419 to 862 s each on 16 vCPUs (AMD EPYC, Intel Xeon).", "r²SCAN relaxation in our DFT code (155 atoms): 203 s on 16 vCPUs (AMD EPYC).", "r²SCAN single point in our DFT code (155 atoms): 279 s on 60 vCPUs (AMD EPYC)."]}